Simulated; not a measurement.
{"material": "amorphous Ni₇₅B₂₅", "nominal_atomic_percent": {"B": 25, "Ni": 75}, "how_its_cells_were_made": "The learned potential PET-MAD-S 1.6 cooled 6 melts of about 100 atoms (starting temperature 2400 to 2500 K) at 65 to 69 K/ps, with its pressure corrected to DFT's, to 45% of their starting temperature, and then to 300 K in a few ps. VASP, in r²SCAN at one k-point, with collinear spin from a ferromagnetic start, then relaxed each glass's atoms and volume at 0 K. So fast a quench leaves more disorder than a real glass has, and the composition may really crystallise or unmix.", "cell": "Number 4 of 6. One cell's values scatter about the glass's.", "atoms_in_the_cell": {"B": 26, "Ni": 77}, "structure": {"method": "A learned potential's quench, relaxed in r²SCAN by VASP.", "cubic_cell_side_angstrom": 9.871, "positions_angstrom": {"B": [[3.4, 4.45, 5.5], [9.1, 3.82, 5.48], [6.37, 4.34, 6.24], [0.5, 1.02, 6.59], [9.21, 7.85, 5.59], [4.7, 5.44, 2.6], [1.38, 2.91, 3.85], [7.29, 4.55, 9.49], [0.31, 2.14, 0.32], [4.46, 3.33, 8.33], [2.4, 5.66, 6.41], [3.3, 7.45, 9.77], [0.81, 7.36, 8.07], [4.01, 9.46, 3.34], [8.63, 5.83, 3.19], [5.46, 7.14, 5.22], [1.74, 6.73, 2.99], [2.97, 0.59, 9.44], [6.68, 8.2, 2.67], [5.45, 2.09, 1.9], [7.2, 0.91, 4.7], [9.31, 9.24, 1.44], [0.45, 9.49, 2.98], [4.36, 9.69, 6.67], [2.13, 4.65, 0.95], [6.05, 8.56, 9.14]], "Ni": [[4.4, 5.88, 6.6], [0.33, 5.71, 1.79], [9.58, 3.95, 3.41], [1.31, 1.37, 8.46], [1.71, 1.05, 3.53], [8.46, 1.22, 7.39], [7.3, 1.72, 1.12], [3.73, 0.66, 4.99], [7.97, 9.33, 5.86], [6.57, 6.16, 2.68], [2.04, 4.74, 3.02], [7.72, 2.31, 3.34], [3.64, 1.37, 2.33], [9.18, 0.51, 9.64], [9.63, 1.93, 4.82], [5.97, 3.8, 2.63], [4.16, 9.08, 8.61], [5.82, 4.87, 8.19], [1.11, 8.11, 1.59], [3.89, 1.48, 7.73], [9.44, 7.88, 9.62], [6.01, 0.88, 6.43], [3.38, 3.1, 4.07], [7.99, 4.5, 1.55], [5.46, 7.77, 1.05], [2.71, 3.79, 7.37], [3.22, 6.38, 1.62], [2.03, 1.99, 5.86], [2.93, 6.22, 4.54], [7.74, 8.83, 8.2], [7.46, 4.65, 4.38], [4.79, 3.17, 6.13], [8.56, 2.95, 9.26], [1.53, 6.33, 9.7], [0.03, 7.48, 3.67], [3.52, 4.99, 9.29], [1.49, 2.88, 1.77], [7.22, 6.76, 9.39], [5.69, 0.05, 2.36], [1.55, 0.62, 1.01], [6.5, 2.74, 7.82], [4.82, 0.9, 0.34], [6.81, 6.23, 6.34], [4.94, 6.9, 8.77], [3.42, 8.96, 1.33], [8.84, 6.95, 7.38], [2.31, 8.52, 3.7], [3.09, 2.58, 9.73], [5.68, 3.16, 0.12], [6.59, 0.75, 8.86], [2.32, 9.61, 6.85], [7.44, 2.69, 5.69], [2.79, 7.11, 7.77], [8.13, 9.54, 3.29], [4.66, 7.49, 3.34], [8.38, 7.33, 1.81], [1.81, 8.78, 9.2], [0.15, 3.02, 7.08], [5.16, 5.14, 4.51], [1.04, 3.82, 9.37], [7.54, 7.36, 4.42], [0.06, 9.13, 7.44], [3.77, 8.13, 5.63], [1.32, 4.28, 5.33], [0.43, 9.49, 5.04], [5.84, 9.16, 4.6], [9.49, 1.37, 2.16], [0.79, 5.38, 7.51], [5.8, 8.32, 6.97], [9.1, 5.4, 9.43], [5.53, 1.85, 4.02], [7.37, 9.18, 0.78], [9.31, 5.8, 5.29], [3.83, 3.86, 1.72], [8.17, 4.51, 7.28], [5.59, 5.39, 0.72], [1.26, 7.38, 5.96]]}}, "density": {"method": "The volume that VASP's r²SCAN gave after the learned potential's quench.", "known_error": "Against 31 measured amorphous metals it was 3% high on average, and its root-mean-square error in a change was 9%.", "g_per_cm3": 8.29}}